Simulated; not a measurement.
{"material": "A free film of monoclinic (P2₁/c) Hf0.5Zr0.5O2 with (-111) faces, 5 layers of cations thick, at +1.5% biaxial strain, bare", "series": ["A free film of monoclinic (P2₁/c) Hf0.5Zr0.5O2 with (-111) faces, 5 layers of cations thick, bare. What changes is the strain.", "A free film of a compound in the phase monoclinic (P2₁/c) with (-111) faces, 5 layers of cations thick, at +1.5% biaxial strain, bare. What changes is the compound.", "A free film of Hf0.5Zr0.5O2 with faces that come from the fluorite cube's {111}, 5 layers of cations thick, at +1.5% biaxial strain, bare. What changes is the phase and its face."], "method": "Plane-wave PAW DFT in VASP 6.6.1, with static nuclei and a 600 eV cutoff, on a neutral periodic film of Zr10Hf10O40 with 14 Å of vacuum and a dipole correction. It was cut from the crystal's r²SCAN+rVV10 structure (indexed on a cell of 5.107, 5.209 and 5.268 Å at 90.0°, 99.2° and 90.0°), with a face of 6.827 × 7.404 Å at 63.6°. Hf and Zr fill alternate planes, which cross the film. Energies are on a 1×2 k-mesh that is shifted off Γ. Levels are on a 2×2 one with Γ, which can miss a band's edge, and so are HSE06's energies, as differences from r²SCAN+rVV10's. One-shot HSE06 is HSE06's energy and levels on r²SCAN+rVV10's orbitals, without self-consistency. There is no vibrational energy, substrate or electrode. The learned potential PET-MAD, with an electrostatic term of ours, relaxed 523 arrangements of a face on 1 cut between the layers of cations, with the inside held, and then 10 whole films. It also relaxed 3 starts made from the forms that like films take at another thickness or strain, in a smaller cell or in a like compound, or from its own with Hf and Zr exchanged. With steps from PET-MAD, r²SCAN+rVV10 relaxed 1 structure. No larger cell was searched, and no other phase unless this film or a like one fell into it. Every atom was free, with no symmetry. The other functionals' values are single points on that structure and on its crystal's. By our own marks, a film keeps its phase if at most a twentieth of its middle layers' bonds break, as few are new, and as vectors they lie within 0.42 Å of the crystal's on average. A bond that moves by over 1.2 Å counts as broken.", "known_errors": ["r²SCAN+rVV10's bare surface energies, as means over Wulff shapes, against 17 measured on oxides, nearly all by calorimetry on powders: 28% off on average (our mark is 25%), and 7 are too large in size; the changes between them are 79% off (mark 50%), and 37 of 49 go the right way. This missed our marks. The measurements disagree too: monoclinic ZrO2 has 3.45 J/m² by its heat of solution (Radha et al., 2009), and 1.93 by that of adsorbing water (Drazin and Castro, 2015).", "r²SCAN+rVV10's shifts of the outer atoms, against 18 from diffraction on TiO2, Al2O3, MgO and ZnO: 64% off on average (our mark is 40%), and 12 are too large in size; 16 of 18 have the right sign. This missed our marks.", "The crystals' ionisation energies in HSE06, one-shot or self-consistent, against 9 from photoemission on oxides and GaN: 7% off on average (our mark is 10%), and 3 are too large in size; the changes between them are 71% off (mark 50%), and 24 of 27 go the right way. This missed our marks.", "A search with twice the effort, from another seed, found a lower form, by over 0.02 J/m², in 0 of 40 bare films that keep their phase. The largest gain was 0.00 J/m², or 0% of their mean surface energy.", "The records give the forms so found, but a film with no such start may have missed as much.", "In PBEsol, Quantum ESPRESSO's energies for each area differ from VASP's by 1.1% on average, in 82 of our bare films.", "On average over the 306 of our bare Hf0.5Zr0.5O2 films that had both, one-shot HSE06 differs from self-consistent HSE06 by 0.2% in the energy for each area, +0.05 eV (+0.6%) in the ionisation energy and +0.13 eV (+2.4%) in the gap."], "thickness_at_the_crystal's_density_nm": 1.56, "r²SCAN+rVV10_phase": "Of the 50 bonds that its middle has as cut, it has broken 0, and it has made 0 new. As vectors they lie 0.03 Å from the crystal's. The coordination there is 6.7. So it keeps its phase.", "energies": {"about": "The film's energy over that of its crystal under the same strain, for the area of its two faces, so it's their mean.", "surface_energy_J_per_m2": {"r²SCAN+rVV10": 1.477, "r²SCAN": 1.255, "PBEsol": 1.184, "LDA": 1.394, "one-shot HSE06": 1.15, "spread_as_percent_of_the_main_value": 22}, "the_compound's_usual_phase": "monoclinic (P2₁/c)", "the_film's_energy_over_that_phase's_crystal_meV_per_cation": {"r²SCAN+rVV10": 437.1, "r²SCAN": 367.3, "PBEsol": 356.5, "LDA": 436.0, "one-shot HSE06": 342.2}, "its_own_crystal's_part_of_that_meV_per_cation": {"r²SCAN+rVV10": 19.5, "r²SCAN": 12.5, "PBEsol": 21.7, "LDA": 41.8, "one-shot HSE06": 17.0}}, "r²SCAN+rVV10_stress": {"about": "The film's stress beyond its crystal's, as the mean of its two faces. It's positive where a face would shrink, and x is along the cell's first axis.", "surface_stress_N_per_m": {"xx": 4.04, "yy": 2.33, "xy": 0.05}, "the_crystal's_own_GPa": {"xx": 5.32, "yy": 6.4, "xy": 0.75}}, "levels_eV": {"the_top's_vacuum_over_the_bottom's": {"r²SCAN+rVV10": 0.01, "r²SCAN": 0.01, "PBEsol": 0.02, "LDA": 0.01}, "about_the_edges": "Against the vacuum beside each face. The film's own edges are its last filled and first empty levels, wherever in the film they lie. The crystal's edges are those of the bulk, placed by the mean potential at the middle layers' cations, so they leave out surface states and confinement.", "the_film's_own_edges": {"r²SCAN+rVV10": {"top": {"ionisation_energy": 6.78, "electron_affinity": 2.77}, "bottom": {"ionisation_energy": 6.76, "electron_affinity": 2.75}, "gap": 4.01}, "one-shot HSE06": {"top": {"ionisation_energy": 7.52, "electron_affinity": 2.31}, "bottom": {"ionisation_energy": 7.51, "electron_affinity": 2.3}, "gap": 5.21}}, "the_crystal's_edges": {"r²SCAN+rVV10": {"top": {"ionisation_energy": 7.11, "electron_affinity": 2.85}, "bottom": {"ionisation_energy": 7.1, "electron_affinity": 2.84}, "gap": 4.26}, "one-shot HSE06": {"top": {"ionisation_energy": 7.84, "electron_affinity": 2.4}, "bottom": {"ionisation_energy": 7.82, "electron_affinity": 2.39}, "gap": 5.44}}}, "r²SCAN+rVV10_structure": {"about": "Coordinations are Hoppe's effective ones, with their weighted bond lengths. An anion's charge is Bader's, with its hydrogens'. A face's anions are those down to 1.2 Å under its outer layer of cations.", "space_group_within_0.05_A": "P1", "its_cut_leaves_two_like_faces": true, "the_crystal": {"coordination": 6.7, "bond_A": 2.143, "bader_charge_e": 2.67, "anions": ["4 O on 3 cations at 2.09 Å, -1.31 e", "4 O on 4 cations at 2.21 Å, -1.36 e"]}, "layers_of_cations_from_the_top": {"coordination": [5.7, 6.7, 6.7, 6.7, 5.7], "bond_A": [2.125, 2.144, 2.142, 2.143, 2.125], "bader_charge_e": [2.64, 2.67, 2.67, 2.67, 2.64]}, "spacings_between_them_A": [3.133, 3.119, 3.119, 3.129], "their_changes_from_the_crystal's_percent": [0.5, 0.0, 0.0, 0.3], "each_face's_anions_and_any_foreign_ones_inside": {"top": ["1 O on 2 cations at 1.98 Å, -1.21 e", "4 O on 3 cations at 2.17 Å, -1.34 e", "2 O on 4 cations at 2.21 Å, -1.36 e"], "bottom": ["1 O on 2 cations at 1.98 Å, -1.21 e", "4 O on 3 cations at 2.17 Å, -1.34 e", "2 O on 4 cations at 2.21 Å, -1.36 e"]}, "cell_A": [[6.827, 0.0, 0.0], [3.287, 6.635, 0.0], [0.0, 0.0, 28.9]], "fractional_positions": {"O": "0.7948 0.1966 0.7583; 0.1791 0.3300 0.7425; 0.7069 0.8439 0.7390; 0.4150 0.5036 0.7246; 0.1504 0.8683 0.7200; 0.8169 0.5159 0.6918; 0.3763 0.0376 0.6853; 0.7318 0.1601 0.6727; 0.1083 0.5870 0.6511; 0.4745 0.6979 0.6379; 0.0274 0.2193 0.6307; 0.7166 0.8637 0.6128; 0.4402 0.2442 0.6010; 0.1181 0.8904 0.5848; 0.6796 0.4139 0.5792; 0.0459 0.5250 0.5661; 0.4124 0.9463 0.5419; 0.7769 0.0697 0.5288; 0.3352 0.5896 0.5226; 0.0188 0.2354 0.5051; 0.7458 0.6111 0.4938; 0.4199 0.2625 0.4771; 0.9853 0.7799 0.4715; 0.3453 0.8984 0.4574; 0.7132 0.3181 0.4335; 0.0824 0.4359 0.4212; 0.6370 0.9614 0.4148; 0.3243 0.6028 0.3980; 0.0476 0.9826 0.3857; 0.7268 0.6325 0.3691; 0.2877 0.1514 0.3624; 0.6485 0.2598 0.3488; 0.0278 0.6800 0.3268; 0.3853 0.8108 0.3143; 0.9399 0.3352 0.3084; 0.6168 0.9755 0.2813; 0.3516 0.3377 0.2729; 0.0414 0.0102 0.2615; 0.5857 0.5155 0.2580; 0.9623 0.6465 0.2417", "Hf": "0.5426 0.1832 0.7268; 0.4967 0.7358 0.7087; 0.8363 0.5541 0.6196; 0.7947 0.1029 0.6042; 0.1382 0.9278 0.5113; 0.0965 0.4746 0.4969; 0.4389 0.2968 0.4041; 0.4040 0.8382 0.3879; 0.7490 0.6634 0.2911; 0.7026 0.2195 0.2815", "Zr": "0.0585 0.6273 0.7191; 0.0054 0.1843 0.7103; 0.3536 0.0127 0.6117; 0.3201 0.5524 0.5957; 0.6631 0.3751 0.5028; 0.6208 0.9214 0.4885; 0.9650 0.7469 0.3952; 0.9239 0.2951 0.3805; 0.2626 0.1122 0.2905; 0.2130 0.6606 0.2717"}}, "run_times": ["a crystal's r²SCAN+rVV10 relaxation in VASP, with steps from PET-MAD (12 atoms): 255 s on 16 vCPUs (AMD EPYC).", "a crystal's r²SCAN+rVV10 relaxation in VASP, with steps from PET-MAD (12 atoms): 871 s on 8 vCPUs (AMD EPYC).", "a search of the faces with the learned potential PET-MAD, 2 runs (60 atoms): 300 to 628 s each on 16 vCPUs (AMD EPYC).", "a film's r²SCAN+rVV10 relaxation in VASP, with steps from PET-MAD (60 atoms): 2,059 s on 16 vCPUs (Intel Xeon).", "relaxations with the learned potential PET-MAD (60 atoms): 32 s on 8 vCPUs (AMD EPYC).", "a film's single points in VASP, in r²SCAN+rVV10, r²SCAN, PBEsol and the LDA, with Bader's charges by critic2 (60 atoms): 1,605 s on 16 vCPUs (Intel Xeon).", "a film's one-shot HSE06 single point in VASP, after one in r²SCAN+rVV10 (60 atoms): 1,054 s on 16 vCPUs (AMD EPYC).", "a crystal's single points in VASP, in r²SCAN+rVV10, r²SCAN, PBEsol and the LDA, with Bader's charges by critic2, 2 runs (12 atoms): 208 to 233 s each on 8 vCPUs (AMD EPYC).", "a crystal's one-shot HSE06 single point in VASP, after one in r²SCAN+rVV10, 3 runs (12 atoms): 210 to 269 s each on 8 vCPUs (AMD EPYC).", "a crystal's single points in VASP, in r²SCAN+rVV10, r²SCAN, PBEsol and the LDA, with Bader's charges by critic2 (12 atoms): 322 s on 16 vCPUs (AMD EPYC)."]}